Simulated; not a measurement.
{"property": "XPS core-level shifts at a defect", "host": "silicon", "formula": "Si", "space_group": "Fd-3m", "defect": "Te on a site of Si next to a vacancy of Si", "symbol": "Te_Si–v_Si(-2)", "charge": -2, "series": ["Core-level shifts of Te in silicon", "Core-level shifts of the host's atoms around a guest on a site of Si next to a vacancy of Si in silicon"], "method": "Every value is calculated by DFT, and not measured, in the plane-wave PAW program VASP 6.6.1. The cell has 216 sites, on a lattice from r²SCAN in our DFT code, with one mean-value k-point, a cutoff of 320 eV and the PAW files Si_GW and Te_GW. The start is the lowest state of this charge in an earlier search of many sites, shapes and spins, in r²SCAN and HSE06. Its relaxation is in the meta-GGA r²SCAN, as a closed shell. That state's bonds, charges and core levels are used to choose at most three atoms, within 5.5 Å of the defect. On that structure, r²SCAN, the screened hybrid HSE06 and the GGA PBEsol give each one's binding energy as the difference of two total energies (ΔSCF), without and with a whole core hole. Its electron leaves the cell, the valence electrons relax, and the atoms and the other core electrons are held. The hole has no spin, and there is no spin–orbit coupling. Such an energy holds a constant of the PAW file, so only its shift is given, from a reference in the same supercell. Our own code aligns each cell with the perfect one by its far atoms' core levels, and takes out the potential of a charged defect's images, as Kumagai and Oba's point charges (Phys. Rev. B 89, 195205) in the crystal's calculated static permittivity. The warm-ups start from neutral atoms' density, which in a charged cell draws a harmless warning from VASP's mixer (BRMIX).", "definitions": "A positive shift is to a higher binding energy. It's that between two peaks of one sample, with one Fermi level, in the limit of few defects. A defect that moves the Fermi level also moves all the peaks together, which isn't counted. A charged defect's own potential is counted, with no screening by free carriers or by a nearby defect of the other sign. The initial-state part is from the Kohn–Sham core level in the ground state, and the screening part is the rest, which is negative where the electrons screen the hole better than at the reference. The final state is the one that an SCF with a closed shell reached, and there are no satellites, widths or intensities. Few atoms lie beside a dilute defect, so a shift doesn't show that its peak could be seen. A small v is a vacancy.", "lab_check": "This method missed its lab check, whose mark was a mean miss of 25%. On 36 shifts of a host's atom with one or two known bonds changed, r²SCAN's mean miss was 0.63 eV, or 56% of the measured shifts' mean size (59% in HSE06 and 52% in PBEsol). Of the 34 that were measured at 0.3 eV or more, it gave 33 the right sign and 1 almost no shift, but it gave the smaller shift of Si–H in silicon the wrong sign. All are lines of O, C, Si, Ge or As, so no metal's line was checked, and none was measured at a lone defect in a bulk crystal. They are of the same bond at a surface, at an interface or in a film, where its strain, screening and charge differ. Our shift was too large in 13 of the 14 where our defect was charged (mostly O–H), and too small in 15 of the 22 where it was neutral. On 6 shifts between two forms of a guest, mostly in heavily doped or implanted samples, r²SCAN's mean miss was 2.55 eV (89%), with every sign right. Most of that miss is from two shifts in SiO₂ between forms of opposite charge, which it made about 2.5 times too large.", "known_error": "In our tests in r²SCAN, a cell about twice as large moved 35 shifts at 16 charged defects by a mean 0.02 eV (1.5% of their mean size) and at most 0.08, and 12 shifts at 6 neutral ones by a mean 0.04 eV (6%) and at most 0.15, at a deep defect in silicon. A cutoff of 600 eV with harder PAW files for the light elements moved 20 shifts by a mean 0.01 eV (0.7%). Like atoms' core levels in the perfect cells differ by up to 0.04 eV, and mostly by under 0.01, so a shift of under 0.1 eV means little. Searching 61 defects again, with three times the random moves, found a lower state at 7 of their 183 stable charges (4%).", "notes": ["With one k-point, atoms that should be alike beside a deep defect in silicon can differ in their places and shifts, and the most shifted of them is the one given. ", "In our tests on a few gas molecules, the frozen core of this PAW file for Si made Si 2p shifts about 10% larger than all-electron ΔSCF's in PySCF with bonds to F or Cl, and about 20% with bonds to O."], "lines": [{"line": "Te 3d", "atom": "Te1", "which": "the defect's own Te", "neighbours_in_r²SCAN": "6 Si at 2.86 Å", "against": "the line of Te_Si(+2) in the same crystal", "shift_eV": {"r²SCAN": -2.04, "HSE06": -1.97, "PBEsol": -1.88}, "agreement_between_methods": "The three methods agree on the sign. They span 0.16 eV, or 8% of their mean size.", "parts_in_r²SCAN_eV": {"initial_state": -1.89, "screening": -0.15}, "alignment_and_images_included_in_r²SCAN_eV": -0.89, "reference_sites_in_r²SCAN": [{"neighbours": "4 Si at 2.62 Å"}]}, {"line": "Si 2p", "atom": "Si3", "which": "the Si whose bonds the defect changes most, or one of several such, which is on or near a site of its own, 2.3 Å from the nearest part of the defect", "neighbours_in_r²SCAN": "3 Si at 2.35 to 2.37 Å and 1 Te at 2.86 Å", "against": "the line of Si in the perfect crystal", "note": "With the hole the far atoms feel only part of the charge that they do of a hole in the perfect crystal (72% in r²SCAN, 73% in HSE06 and 72% in PBEsol). So some charge may have fallen towards that hole, or another final state may lie close by, and this shift is less sure.", "shift_eV": {"r²SCAN": -0.99, "HSE06": -1.01, "PBEsol": -0.89}, "agreement_between_methods": "The three methods agree on the sign. They span 0.12 eV, or 12% of their mean size.", "parts_in_r²SCAN_eV": {"initial_state": -0.7, "screening": -0.29}, "alignment_and_images_included_in_r²SCAN_eV": -0.42, "reference_sites_in_r²SCAN": [{"neighbours": "4 Si at 2.36 Å"}]}], "structure_in_r²SCAN": {"shape": "One Te lies between the sites, with 6 Si at 2.86 Å. A 4-fold site of Si is empty, 1.18 Å from the Te. A 4-fold site of Si is empty, 1.18 Å from the Te. The two empty sites are 2.36 Å apart.", "largest_force_eV_per_Å": 0.03, "triplet_above_the_closed_shell_at_this_structure_and_k_point_eV": 0.66, "nearest_and_most_shifted_atoms": {"columns": "atom, x, y and z (Å from the defect's middle), and initial-state shift (eV; Si 2p and Te 3d) from its own site in the perfect crystal, or for one of the defect's own atoms from its reference", "rows": ["Te1 0.001 0.001 -0.001 -1.89", "Si2 -1.961 0.684 1.961 -0.70", "Si3 0.685 -1.961 1.961 -0.70", "Si4 -1.961 -1.961 -0.685 -0.70", "Si5 1.961 1.961 0.685 -0.70", "Si6 1.961 -0.685 -1.961 -0.70", "Si7 -0.685 1.961 -1.961 -0.70", "Si8 -3.346 -0.644 3.346 -0.44", "Si9 -0.644 -3.346 3.346 -0.44", "Si10 -3.346 -3.346 0.644 -0.44", "Si11 3.346 0.644 -3.345 -0.44", "Si12 3.346 3.346 -0.643 -0.44", "Si13 0.644 3.346 -3.345 -0.44", "Si14 -0.696 2.047 3.394 -0.58", "Si15 -3.394 2.047 0.696 -0.58", "Si16 2.047 -3.394 0.696 -0.58"]}, "references": {"Te_Si(+2)": "One Te lies on a 4-fold site of Si, with 4 Si at 2.62 Å."}, "primitive_cell_Å": ["0.0000 2.7221 -2.7221", "-2.7221 -2.7221 0.0000", "0.0000 2.7221 2.7221"], "supercell_matrix": [[-3, -6, -3], [-3, 0, 3], [-3, 0, -3]], "nearest_image_Å": 16.3}, "run_times": ["r²SCAN relaxation in VASP, with core levels and a triplet's single point, 2 runs (215 to 216 atoms): 792 to 943 s each on 16 vCPUs (AMD EPYC).", "r²SCAN relaxation of the perfect cell in VASP, with core levels and Bader charges (216 atoms): 466 s on 16 vCPUs (AMD EPYC).", "r²SCAN single point in VASP, and its Bader charges in critic2 (216 atoms): 447 s on 16 vCPUs (Intel Xeon).", "r²SCAN single points without a core hole and with each, in VASP, from a semilocal warm-up, 3 runs (215 to 216 atoms): 456 to 1,026 s each on 16 vCPUs (AMD EPYC, Intel Xeon).", "HSE06 single point without a core hole, in VASP, from a semilocal warm-up, 3 runs (215 to 216 atoms): 758 to 1,251 s each on 16 vCPUs (AMD EPYC, Intel Xeon).", "HSE06 single point with a core hole, in VASP, from a semilocal warm-up, 4 runs (215 to 216 atoms): 745 to 1,200 s each on 16 vCPUs (AMD EPYC, Intel Xeon).", "PBEsol single points without a core hole and with each, in VASP, from a semilocal warm-up, 3 runs (215 to 216 atoms): 297 to 569 s each on 16 vCPUs (AMD EPYC, Intel Xeon).", "PBEsol single point without a core hole, in VASP, from a semilocal warm-up (216 atoms): 156 s on 16 vCPUs (AMD EPYC)."]}